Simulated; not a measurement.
{"film": "amorphous Ga–Zn oxide (Ga:Zn = 1:2)", "defect": "an oxygen vacancy", "method": "Plane-wave PAW DFT in VASP 6.6.1, with the potentials In_d, Ga_d_GW, Zn, O and H, at 450 eV, in a periodic amorphous cell of about 72 metal atoms, made self-consistent at the one k-point (¼, ¼, ¼). Each run begins with a rough one in PBEsol, which in a charged cell gives a BRMIX warning, as it starts from neutral atoms. Every run is a single point at a structure that r²SCAN relaxed in our DFT code, in a cell that a learned potential had quenched. A defect's structure is a minimum from a search about one site. It needn't be the lowest there, nor its charge the stable one. The cell has one defect for about 100 O, and a uniform background cancels any charge. Its O are matched to the perfect film's by the least movement, which also names any vacant site, and a distance from the defect is from the nearest of that site and its H. The O K edge is the absorption of X-rays by one O's 1s electron, in the dipole approximation, as the mean of three polarisations. The cell is made self-consistent, without spin, with a whole 1s electron or half of one taken from that O and from the cell, in the meta-GGA r²SCAN or LAK. With that density held, the empty levels are found at four special k-points. A line's energy is its level, plus the cost in total energy of the whole hole in the same functional, plus one constant for each method, which puts crystalline ZnO's highest peak at 537.6 eV, the median of seven published spectra, which span 1.1 eV. Lines are Gaussians, 1 eV wide at half height, and there are no vibrations or excitations of a second electron. Everything is for 528 to 548 eV. The edge is where the cross-section first reaches 0.25 Mb, the mean energy is weighted by it, and a peak is a maximum that stands out by 3% of the highest. An initial-state shift is the depth of r²SCAN's 1s level with no hole, less the mean in the perfect cell. For that, the levels of the half of the atoms that lie furthest from the defect are aligned with the perfect cell's. The O is the hydroxyl's, or at a vacancy the one within 4 Å whose level the vacancy changes most, up or down. It's compared with the O at the same site of the perfect film. A film's spectrum would be the mean over all its O. The initial-state shifts aren't corrected for the charged defect's periodic images or background. In, Ga and Zn count as bonded to O within 2.65, 2.35 and 2.5 Å, and to H within 2.45, 2.2 and 2.25, and H to O within 1.3.", "film's_making": "The film is modelled by 7 cubic, periodic and stoichiometric cells of 156 atoms, with no surface and no hydrogen of their own. A learned potential cooled each from a melt, at 30 K/ps from 1,900 to 700 K, at no pressure. Most compositions were cooled more slowly, but those like this one then tend to crystallise. 1 more of this film's cells was dropped for beginning to crystallise. r²SCAN relaxed the cells to zero pressure, though a cube keeps a shear stress of about 1 GPa, and aged them: it put a vacancy (neutral, and +2) or a proton at each O, or a hydride beside each metal atom, relaxed, undid that and relaxed again, and kept any form that was over 0.04 eV lower with no O–O or metal–metal bond. A wider search can still find lower ones. A sputtered or ALD film isn't made so, and its structure may differ.", "known_errors": "At three sites in r²SCAN with a whole hole, a 3×3×3 mesh in place of the four k-points changed the cross-section by 1% on average, and moved the edge and peaks by at most 0.1 eV, though a faint peak can come or go. No larger cell was tried, and no second code has repeated a spectrum.", "lab_check": "Six measured peaks of crystalline β-Ga₂O₃, In₂O₃ and Mg(OH)₂ were compared with our nearest ones. On the scale that we had fixed beforehand, from the highest peaks of ZnO and MgO, r²SCAN's with a whole hole were 1.0 eV off on average, or 30% of the peaks' spacing, which misses our bar of 15%. That matched different peaks of MgO, so after seeing the spectra we set the scale here on ZnO alone. On it the miss is 0.5 eV (15%) with a whole hole in either functional, which is no fresh test. Half a hole does as well on the oxides, but gives no separate first peak in the hydroxide. The heights weren't checked, and we found no measured spectrum of a film like these or of a defect.", "series": "O K edges: oxygen vacancies in amorphous Ga–Zn oxide (Ga:Zn = 1:2)", "cell": {"name": "cell 3, site 96", "atoms_with_no_defect": "Ga24 Zn48 O84", "side_Å": 12.61, "film's_density_g/cm³": 5.14}, "charge": "+2", "metals_about_the_vacant_site_in_the_perfect_film": "GaZn3", "atoms_within_4_Å_of_the_defect_or_described_below,_by_their_numbers_in_this_cell,_xyz_in_Å": "the vacant site: 0.00 0.00 0.00; Zn 37: -0.25 -1.55 1.43; Zn 35: -2.26 0.11 -0.29; Zn 56: -0.16 2.38 0.81; O 122: -1.79 1.98 0.08; O 97: -2.18 -1.60 0.75; O 78: -1.87 -0.23 -2.14; O 89: 1.09 -0.38 -2.67; O 115: 0.16 -0.61 2.92; Ga 8: -0.53 -1.25 -2.81; O 126: 0.01 -3.13 0.52; O 81: 1.66 2.72 0.32; Zn 27: 2.60 -1.02 -1.75; O 136: 0.16 -2.92 -2.29; Zn 46: 3.33 1.71 0.36; O 105: 0.33 2.65 2.68; O 132: 3.54 0.66 -1.29; Zn 55: -1.94 -3.32 -0.46; Zn 33: 1.39 -3.54 -0.75; Zn 60: 0.84 0.93 3.71", "about_this_form": ["The film doesn't go back once this defect is undone, so its changes include a lasting rearrangement."], "O": "atom 97", "is": "the most changed O within 4 Å", "neighbours_(and_how_many_O_each_metal_has)": "Ga at 1.89 Å (4 O), Zn at 2.00 Å (4 O), Zn at 2.04 Å (3 O), Zn at 2.11 Å (5 O)", "from_the_defect_Å": 2.8, "in_the_perfect_film": "Ga at 1.85 Å (4 O), Zn at 2.07 Å (5 O), Zn at 2.09 Å (4 O), Zn at 2.31 Å (5 O)", "moved_from_there_Å": 0.24, "initial-state_shift_in_r²SCAN_eV": 0.41, "of_which_the_change_from_the_perfect_film_eV": 0.71, "absorption_in_the_perfect_film": {"cross-section_in_Mb_at_every_0.5_eV_from_528_eV": {"r²SCAN, whole hole": "0.00 0.00 0.00 0.00 0.00 0.01 0.05 0.12 0.28 0.58 0.93 1.06 1.02 0.94 0.89 0.89 0.88 0.79 0.70 0.64 0.62 0.63 0.61 0.59 0.56 0.54 0.57 0.59 0.58 0.53 0.43 0.38 0.36 0.32 0.28 0.25 0.24 0.25 0.25 0.27 0.29", "r²SCAN, half a hole": "0.00 0.00 0.00 0.00 0.01 0.03 0.07 0.15 0.29 0.54 0.78 0.94 1.00 0.95 0.97 1.03 1.04 0.99 0.89 0.82 0.84 0.82 0.78 0.74 0.70 0.71 0.74 0.77 0.74 0.65 0.58 0.53 0.45 0.38 0.32 0.29 0.29 0.29 0.31 0.32 0.31", "LAK, whole hole": "0.00 0.00 0.00 0.00 0.00 0.02 0.06 0.15 0.34 0.67 0.94 1.00 0.93 0.86 0.85 0.89 0.86 0.75 0.67 0.61 0.60 0.58 0.56 0.56 0.55 0.53 0.56 0.57 0.56 0.51 0.43 0.40 0.36 0.31 0.27 0.24 0.23 0.23 0.24 0.27 0.28"}, "peaks_in_eV_(and_Mb)": {"r²SCAN, whole hole": "533.5 (1.06), 541.5 (0.59)", "r²SCAN, half a hole": "533.9 (1.00), 535.8 (1.04), 541.6 (0.77)", "LAK, whole hole": "533.4 (1.01), 535.6 (0.89), 541.4 (0.57)"}, "edge_eV": {"r²SCAN, whole hole": 531.94, "r²SCAN, half a hole": 531.89, "LAK, whole hole": 531.8}, "mean_energy_eV": {"r²SCAN, whole hole": 538.2, "r²SCAN, half a hole": 538.53, "LAK, whole hole": 538.15}}, "absorption_with_the_defect": {"cross-section_in_Mb_at_every_0.5_eV_from_528_eV": {"r²SCAN, whole hole": "0.00 0.00 0.00 0.00 0.00 0.00 0.01 0.06 0.23 0.54 0.86 1.01 0.95 0.86 0.84 0.88 0.91 0.86 0.78 0.71 0.73 0.71 0.64 0.57 0.52 0.51 0.49 0.50 0.53 0.53 0.48 0.43 0.40 0.40 0.38 0.36 0.35 0.31 0.31 0.30 0.29", "r²SCAN, half a hole": "0.00 0.00 0.00 0.00 0.00 0.01 0.04 0.13 0.28 0.48 0.72 0.85 0.91 0.90 0.89 0.99 1.06 1.02 0.89 0.88 0.93 0.92 0.84 0.74 0.67 0.64 0.63 0.65 0.69 0.66 0.58 0.53 0.52 0.49 0.45 0.42 0.39 0.38 0.37 0.35 0.34", "LAK, whole hole": "0.00 0.00 0.00 0.00 0.00 0.01 0.03 0.11 0.32 0.60 0.83 0.93 0.90 0.85 0.83 0.86 0.87 0.82 0.74 0.68 0.66 0.63 0.61 0.55 0.52 0.50 0.48 0.49 0.51 0.50 0.45 0.42 0.40 0.39 0.36 0.36 0.34 0.31 0.30 0.30 0.29"}, "peaks_in_eV_(and_Mb)": {"r²SCAN, whole hole": "533.5 (1.01), 535.9 (0.91), 542.3 (0.54)", "r²SCAN, half a hole": "536.1 (1.06), 538.1 (0.93), 542.0 (0.69)", "LAK, whole hole": "533.5 (0.93), 535.8 (0.88), 542.1 (0.52)"}, "edge_eV": {"r²SCAN, whole hole": 532.04, "r²SCAN, half a hole": 531.91, "LAK, whole hole": 531.86}, "mean_energy_eV": {"r²SCAN, whole hole": 538.53, "r²SCAN, half a hole": 538.85, "LAK, whole hole": 538.48}}, "change_from_the_perfect_film_eV": {"edge": {"r²SCAN, whole hole": 0.1, "r²SCAN, half a hole": 0.03, "LAK, whole hole": 0.06}, "mean energy": {"r²SCAN, whole hole": 0.34, "r²SCAN, half a hole": 0.32, "LAK, whole hole": 0.33}}, "run_times": ["r²SCAN ground state, with core levels and field gradients, in VASP, 2 runs (155 to 156 atoms): 346 to 485 s each on 16 vCPUs (AMD EPYC, Intel Xeon).", "r²SCAN single point with a core hole, and its absorption at that density, in VASP, 2 runs (155 to 156 atoms): 1,395 to 1,852 s each on 16 vCPUs (AMD EPYC).", "r²SCAN single point with half a core hole, and its absorption at that density, in VASP, 2 runs (155 to 156 atoms): 1,600 to 2,025 s each on 16 vCPUs (AMD EPYC).", "LAK single point with a core hole, and its absorption at that density, in VASP, 2 runs (155 to 156 atoms): 1,804 to 2,597 s each on 16 vCPUs (AMD EPYC).", "LAK ground state, with core levels and field gradients, in VASP, 2 runs (155 to 156 atoms): 523 to 611 s each on 16 vCPUs (Intel Xeon)."]}